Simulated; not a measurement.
{"formula": "Sr3FeRhO6", "space_group": "R-3c", "property": "dielectric response", "method": {"name": "r²SCAN+U (U = 2.5 eV on Fe) finite displacements for the vibrations and the Born charges, by forces and Berry phases, and HSE06 perturbation theory for the electronic permittivity, at 0 K, in its magnetic order", "program": "dft", "known_error": "In our tests of this method on magnetic insulators in which HSE06 gave a value, most of them with a U, the electronic permittivity was typically 5% from the measured one (12 crystals, whose mean errors reached 10%), and the static one typically 7% (15, many measured at room temperature, whose mean errors reached 21%)."}, "notes": ["Perturbation theory here doesn't take r²SCAN with spin, so the electronic permittivity is HSE06's, on the same structure.", "The indices and the reflectance, at normal incidence, hold well below the gap and above the vibrations, and the polarisability is by Clausius and Mossotti's relation. A single permittivity is a mean over directions, and the single index and the reflectance follow from the mean electronic permittivity. The principal indices are listed lowest first, and the birefringence is their spread.", "Tensors have x along a and y in the plane of a and b, and a Born tensor is that of the atom at its site's listed position, with a row for each direction of the field.", "The listed frequencies are harmonic, at Γ and transverse, with each degenerate set given once. Stability away from Γ wasn't calculated.", "The remaining notes are on the crystal's structure and ground state.", "In our tests on oxides, the gap in r²SCAN with a U missed measured ones by 0.5 eV on average, and was about as often too wide as too narrow.", "r²SCAN+U can choose the wrong magnetic order, or give one to a crystal that really has none."], "caution": "The crystal's structure or ground state is in some doubt; see the notes after the results.", "values": {"static_permittivity": 14.1, "electronic_permittivity": 4.5, "ionic_permittivity": 9.56, "refractive_index": 2.12, "principal_refractive_indices": [2.001, 2.001, 2.346], "birefringence": 0.345, "reflectance_below_the_gap": 0.129, "electronic_polarisability_Å3_per_formula_unit": 18.8, "static_permittivity_tensor": [[11.9, 0, 0], [0, 11.9, 0], [0, 0, 18.3]], "electronic_permittivity_tensor": [[4.0, 0, 0], [0, 4.0, 0], [0, 0, 5.5]], "born_charges_e": [{"site": "Sr", "mean": 2.67, "tensor": [[2.76, 0, 0], [0, 2.98, 0.32], [0, 0.16, 2.28]]}, {"site": "Fe", "mean": 3.33, "tensor": [[1.89, 0, 0], [0, 1.89, 0], [0, 0, 6.22]]}, {"site": "Rh", "mean": 1.32, "tensor": [[1.1, -0.01, 0], [0.01, 1.1, 0], [0, 0, 1.78]]}, {"site": "O", "mean": -2.11, "tensor": [[-1.61, 0.48, -0.1], [0.4, -2.26, 0.23], [-0.21, 0.35, -2.47]]}], "infrared_active_frequencies_cm-1": [124, 124, 133, 152, 183, 187, 224, 259, 269, 303, 350, 383, 383, 393, 514, 517, 563], "permittivity_that_each_adds": [0.0, 0.01, 0.73, 0.03, 0.53, 3.28, 0.06, 2.1, 0.53, 0.03, 0.47, 0.09, 0.58, 0.19, 0.33, 0.06, 0.53], "other_optical_frequencies_cm-1": [111, 118, 129, 139, 159, 173, 180, 203, 220, 226, 236, 240, 246, 289, 298, 355, 365, 378, 458, 496, 554, 559, 590, 594, 623], "highest_polar_longitudinal_frequency_cm-1": 640}, "structure": {"cell": {"a": 9.599, "c": 10.982}, "sites": [["Sr", "18e", 0.3702, 0, 0.25], ["Fe", "6a", 0, 0, 0.25], ["Rh", "6b", 0, 0, 0], ["O", "36f", 0.0198, 0.1704, 0.3786]], "relaxed_in": "r²SCAN+U (U = 2.5 eV on Fe)", "starting_structure": "a guess, made by putting other elements into another crystal's structure, and relaxing or resizing it with learned potentials"}, "ground_state": {"method": "r²SCAN+U", "program": "dft", "energy_above_hull_meV_per_atom": 0, "magnetic_order": "ferromagnetic", "kind_of_order_is_decided_in_this_method": false}, "notes_on_the_results": {"notes": ["Of the 9.56 that the ions add to the mean permittivity, 3.28 comes from the vibration at 187 cm⁻¹ (kinetic energy 51% Sr, 27% Rh and 18% O) and 2.10 from that at 259 cm⁻¹ (54% Fe, 33% O and 10% Rh). The lowest vibration that adds 0.1 or more is at 133 cm⁻¹ (53% Sr, 22% Rh, 14% Fe and 11% O), and adds 0.73. The polar vibrations' mean frequency, weighted by what each adds and taken over inverse squares, is 216 cm⁻¹.", "The lowest optical vibration's kinetic energy is 96% Sr, and the highest one's 100% O.", "The structure's symmetry forbids piezoelectricity.", "For comparison, the crystal was relaxed again and calculated wholly in PBEsol, with a U of 3.5 eV on Fe. Its volume there is 2.0% smaller. Its gap on the k-mesh is then 1.07 eV. That gives a mean electronic permittivity of 5.86 and a static one of 16.6, with the lowest vibration at 110 cm⁻¹. That relaxation, and any run in PBEsol with phonons or Berry phases, count in this record's times, but not in its values.", "The remaining notes are on the crystal's structure and ground state.", "The magnetic order is undecided, since the lowest states are too close to rank with confidence.", "The gap depends on the order: in r²SCAN+U and on the same k-points, another state, with opposed spins and no net moment, has a gap that is 0.13 eV wider."]}, "run_times": {"this_property": ["r²SCAN+U finite-difference Γ-point phonons with their ground state (22 atoms, 54 k-points, spin-polarised): 5.0 min on 16 vCPUs (Intel Xeon).", "r²SCAN+U single point with Berry-phase polarisation, 13 runs (22 atoms, 5×5×5 k-mesh, spin-polarised): 7 to 77 s each on 16 vCPUs, summing to 9.8 min.", "HSE06 single point (22 atoms, 3×3×3 k-mesh, spin-polarised): 53 s on 16 vCPUs (Intel Xeon).", "HSE06 DFPT permittivity and Born charges with their ground state (22 atoms, 3×3×3 k-mesh, further k-points of its own for the field's response, spin-polarised): 9.0 min on 32 vCPUs (Intel Xeon).", "PBEsol+U single point, 2 runs (22 atoms, spin-polarised): 14 s (54 k-points) and 28 s (128 k-points) on 4 vCPUs (AMD EPYC).", "PBEsol+U relaxation (22 atoms, 54 k-points, spin-polarised, 5 steps): 13 s on 16 vCPUs (AMD EPYC).", "PBEsol+U single point with band energies, 2 runs (22 atoms, 128 k-points, spin-polarised): 13 s (bands at 20 k-points) and 18 s (bands at 42 k-points) on 16 vCPUs (AMD EPYC).", "PBEsol+U DFPT Γ-point phonons, permittivity and Born charges with their ground state (22 atoms, 108 k-points, further k-points of its own for the field's response, spin-polarised): 6.6 min on 16 vCPUs (Intel Xeon).", "Together these used 11 vCPU-hours."]}}